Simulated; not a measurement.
{"material": "HfO2 with Sc on 12.5% of the cation sites and W on 6.25% of the cation sites, stress-free", "series": ["Fluorite oxides with 4 Sc on cation sites and 2 W on cation sites, in a cell of 32 formula units, stress-free: the host changes", "HfO2 with 4 X on cation sites and 2 W on cation sites, in a cell of 32 formula units, stress-free: the element X changes", "HfO2 with 2n Sc on cation sites and n W on cation sites, in a cell of 32 formula units, stress-free: the number n changes"], "method": "Plane-wave PAW DFT in our DFT code, with static nuclei, in a neutral periodic cell of 32 formula units, Hf26Sc4W2O64. Structures were searched with the learned potential PET-MAD, which also proposed the steps, and relaxed on r²SCAN+rVV10's forces at the k-point (¼, ¼, ¼). Values in r²SCAN, PBEsol and LDA are each relaxed again in that functional, on its own lattice, and HSE06's are single points on the r²SCAN+rVV10 structures. Energies, gaps and charges are taken on four k-points that include Γ, after a search for lower electronic states, which also tries spin in the main method, and in the others if the gap is narrow. A gap is between the last filled and the first empty level there, a defect's included. The smooth cutoff is centred at 570 eV, or 510 eV in HSE06. The cell's edges are free and its angles held, but for the monoclinic phase's own. The polar phase's long axis is a, its polar and spacer layers alternate along b, and its polar axis is c. Space groups are those of the pure oxides. Each phase was tested for a plateau by relaxing its atoms further, towards 0.001 eV/Å, and then its cell if they moved, and any fall of over 0.5 meV per formula unit was kept. The cations are in one fixed quasi-random arrangement. Coordinations are Hoppe's effective ones, with their weighted bond lengths. The search for the tetragonal phase leans against forms in which Hf and Zr lose their eighth bond, and of two searches for a sevenfold phase, one that keeps it whole is preferred to one that half collapses. Two cells' levels are lined up by the mean electrostatic potential at their O atoms. There is no vibrational, surface or interface energy.", "known_errors": ["The checks against measurements give mean differences, for r²SCAN+rVV10 unless another method is named. Our marks were set beforehand. A value's is in brackets, and changes between compositions or stresses have to be within 50% of their size, with 80% going the right way.", "The polar phase's lattice constants, against measured ones of HfO2 with Ce, Y or Zr and of ZrO2: 0.6% off on 16 values (mark 1%). This met our marks.", "The HSE06 gap, against a film of Hf0.5Zr0.5O2: 6% too high on 1 value (mark 10%). This met our marks.", "The tetragonal phase's energy over the monoclinic's at 0 K, against the heats of that change in hot HfO2 and ZrO2: 28% too high on 2 values (mark 30%); the change is 98% off. This missed our marks.", "Whether the dopants with which one lab found a high remanent polarisation (Y, La, Sr, Ba, Nd, Sm and Er) favour polar over monoclinic HfO2, at 6.25%, more than those with a low one (Al, Ga, In, Mg, Co and Ni): 42 of 42 pairs go the right way. This met our marks. The order within either group wasn't tested.", "Which way HfO2's phases move with more Y, Sr, Ba, Mg or Ce, against experiment: 5 of 6 go the right way. This met our marks. The wrong one is Mg's.", "Other dopants weren't checked, nor the effects of vacancies or strain.", "VASP's r²SCAN+rVV10 differs by 6% on 23 energies (of 36 meV per formula unit on average).", "In undoped crystals, on 33 energies (of 47 meV per formula unit on average), the differences from the RPA are 6% for r²SCAN+rVV10, 33% for r²SCAN, 13% for PBEsol, 35% for LDA and 50% for HSE06.", "A doped cell's stress-free phases are searched twice, the second time harder. So a lower form may remain.", "Another quasi-random arrangement of the dopants changed 84 energies between phases by 24% on average, and 28 meV per formula unit at most."], "doubts": ["Some of these results are doubtful; see the notes after them."], "energy_over_the_polar_phase_meV_per_formula_unit": {"monoclinic (P2₁/c)": {"r²SCAN+rVV10": -53.0, "r²SCAN": -67.5, "PBEsol": -68.8, "LDA": -60.4, "HSE06": -74.6, "methods_agree_on_the_sign": "yes"}, "antipolar orthorhombic (Pbca)": {"r²SCAN+rVV10": -12.7, "r²SCAN": -7.4, "PBEsol": -10.3, "LDA": -13.9, "HSE06": -4.0, "methods_agree_on_the_sign": "yes"}, "tetragonal (P4₂/nmc)": {"r²SCAN+rVV10": 29.6, "r²SCAN": 28.9, "PBEsol": 26.6, "LDA": 25.7, "HSE06": 20.6, "methods_agree_on_the_sign": "yes"}, "non-polar orthorhombic (Pbcn)": {"r²SCAN+rVV10": 33.1, "r²SCAN": -10.2, "PBEsol": 30.1, "LDA": 89.8, "HSE06": -36.3, "methods_agree_on_the_sign": "no"}}, "lowest_of_these": {"r²SCAN+rVV10": "monoclinic", "r²SCAN": "monoclinic", "PBEsol": "monoclinic", "LDA": "monoclinic", "HSE06": "monoclinic"}, "r²SCAN+rVV10_over_the_polar_phase_in_two_other_quasi_random_arrangements_searched_once_meV_per_formula_unit": [{"monoclinic": -48.2, "antipolar": -14.8, "tetragonal": 39.4, "Pbcn": 33.1}, {"monoclinic": -35.9, "antipolar": -19.1, "tetragonal": 46.5, "Pbcn": 31.7}], "changes": {"from": "HfO2, stress-free", "the monoclinic (P2₁/c) phase's energy over the polar phase's, in meV per formula unit": {"r²SCAN+rVV10": -8.8, "r²SCAN": -5.8, "PBEsol": -8.0, "LDA": -10.8, "HSE06": -5.3, "methods_agree_on_the_sign": "yes"}, "the antipolar orthorhombic (Pbca) phase's energy over the polar phase's, in meV per formula unit": {"r²SCAN+rVV10": 7.1, "r²SCAN": 8.6, "PBEsol": 6.4, "LDA": 4.7, "HSE06": 9.4, "methods_agree_on_the_sign": "yes"}, "the tetragonal (P4₂/nmc) phase's energy over the polar phase's, in meV per formula unit": {"r²SCAN+rVV10": -51.7, "r²SCAN": -53.8, "PBEsol": -48.7, "LDA": -42.6, "HSE06": -56.6, "methods_agree_on_the_sign": "yes"}, "the non-polar orthorhombic (Pbcn) phase's energy over the polar phase's, in meV per formula unit": {"r²SCAN+rVV10": -32.8, "r²SCAN": -30.6, "PBEsol": -32.5, "LDA": -33.2, "HSE06": -32.2, "methods_agree_on_the_sign": "yes"}, "the polar phase's gap, in eV": {"r²SCAN+rVV10": -2.32, "r²SCAN": -2.29, "PBEsol": -2.08, "LDA": -2.11, "HSE06": -2.46, "methods_agree_on_the_sign": "yes"}, "the polar phase's last filled and first empty levels, in eV": {"HSE06": [0.15, -2.31]}}, "phases": {"polar orthorhombic (Pca2₁)": {"search": "PET-MAD relaxed 51 starts, of which 51 kept this phase, and r²SCAN+rVV10 refined 2.", "r²SCAN+rVV10": {"a_b_c_A": [5.231, 5.003, 5.035], "volume_per_cation_site_A3": 32.94, "by_element": {"Sc": {"coordination": 6.5, "bond_A": 2.15, "bader_charge_e": 2.13}, "Hf": {"coordination": 6.7, "bond_A": 2.125, "bader_charge_e": 2.73}, "W": {"coordination": 5.9, "bond_A": 1.945, "bader_charge_e": 3.13}, "O": {"coordination": 3.3, "bond_A": 2.108, "bader_charge_e": -1.34}}, "mean_anion_shifts_from_fluorite_A": {"tetragonal_along_a": 0.36, "polar_along_c": 0.272, "antipolar_along_c": 0.281}, "rms_shift_from_the_pure_phase_A": 0.09}, "r²SCAN": {"a_b_c_A": [5.252, 5.016, 5.051]}, "PBEsol": {"a_b_c_A": [5.227, 5.002, 5.033]}, "LDA": {"a_b_c_A": [5.176, 4.96, 4.987]}, "gap_eV": {"r²SCAN+rVV10": 2.66, "r²SCAN": 2.69, "PBEsol": 2.3, "LDA": 2.26, "HSE06": 3.68}}, "monoclinic (P2₁/c)": {"search": "PET-MAD relaxed 51 starts, of which 51 kept this phase, and r²SCAN+rVV10 refined 2.", "r²SCAN+rVV10": {"a_b_c_A": [5.239, 5.073, 5.168], "angles_deg": [90.0, 90.0, 99.2], "volume_per_cation_site_A3": 33.9, "by_element": {"Sc": {"coordination": 6.6, "bond_A": 2.145, "bader_charge_e": 2.12}, "Hf": {"coordination": 6.7, "bond_A": 2.121, "bader_charge_e": 2.72}, "W": {"coordination": 6.2, "bond_A": 1.967, "bader_charge_e": 3.13}, "O": {"coordination": 3.4, "bond_A": 2.111, "bader_charge_e": -1.33}}}, "r²SCAN": {"a_b_c_A": [5.278, 5.097, 5.165], "angles_deg": [90.0, 90.0, 99.4]}, "PBEsol": {"a_b_c_A": [5.25, 5.079, 5.161], "angles_deg": [90.0, 90.0, 99.6]}, "LDA": {"a_b_c_A": [5.191, 5.031, 5.125], "angles_deg": [90.0, 90.0, 99.5]}, "gap_eV": {"r²SCAN+rVV10": 2.71, "r²SCAN": 2.68, "PBEsol": 2.33, "LDA": 2.34, "HSE06": 3.73}, "last_filled_and_first_empty_levels'_shifts_from_the_polar_phase_eV": {"HSE06": [0.05, 0.1]}}, "antipolar orthorhombic (Pbca)": {"search": "PET-MAD relaxed 51 starts, of which 51 kept this phase, and r²SCAN+rVV10 refined 2.", "r²SCAN+rVV10": {"a_b_c_A": [5.206, 4.977, 5.036], "volume_per_cation_site_A3": 32.62, "by_element": {"Sc": {"coordination": 6.8, "bond_A": 2.16, "bader_charge_e": 2.14}, "Hf": {"coordination": 6.7, "bond_A": 2.128, "bader_charge_e": 2.73}, "W": {"coordination": 6.4, "bond_A": 1.972, "bader_charge_e": 3.14}, "O": {"coordination": 3.4, "bond_A": 2.114, "bader_charge_e": -1.34}}}, "r²SCAN": {"a_b_c_A": [5.216, 4.993, 5.052]}, "PBEsol": {"a_b_c_A": [5.203, 4.977, 5.035]}, "LDA": {"a_b_c_A": [5.161, 4.933, 4.989]}, "gap_eV": {"r²SCAN+rVV10": 2.65, "r²SCAN": 2.67, "PBEsol": 2.29, "LDA": 2.25, "HSE06": 3.67}, "last_filled_and_first_empty_levels'_shifts_from_the_polar_phase_eV": {"HSE06": [-0.1, -0.11]}}, "tetragonal (P4₂/nmc)": {"search": "PET-MAD relaxed 59 starts, of which 59 kept this phase, and r²SCAN+rVV10 refined 10.", "r²SCAN+rVV10": {"a_b_c_A": [5.161, 5.07, 5.044], "volume_per_cation_site_A3": 33.0, "by_element": {"Sc": {"coordination": 6.8, "bond_A": 2.179, "bader_charge_e": 2.14}, "Hf": {"coordination": 6.7, "bond_A": 2.134, "bader_charge_e": 2.74}, "W": {"coordination": 5.1, "bond_A": 1.875, "bader_charge_e": 3.13}, "O": {"coordination": 3.3, "bond_A": 2.111, "bader_charge_e": -1.34}}, "rms_shift_from_the_pure_phase_A": 0.32, "share_of_Hf_and_Zr_with_eight_bonds_of_those_that_vacancies_allow": 0.38}, "r²SCAN": {"a_b_c_A": [5.184, 5.081, 5.054]}, "PBEsol": {"a_b_c_A": [5.156, 5.068, 5.042]}, "LDA": {"a_b_c_A": [5.1, 5.026, 5.002]}, "gap_eV": {"r²SCAN+rVV10": 3.35, "r²SCAN": 3.37, "PBEsol": 2.98, "LDA": 2.96, "HSE06": 4.44}, "last_filled_and_first_empty_levels'_shifts_from_the_polar_phase_eV": {"HSE06": [-0.11, 0.65]}}, "non-polar orthorhombic (Pbcn)": {"search": "PET-MAD relaxed 51 starts, of which 51 kept this phase, and r²SCAN+rVV10 refined 2.", "r²SCAN+rVV10": {"a_b_c_A": [5.714, 4.878, 5.194], "volume_per_cation_site_A3": 36.19, "by_element": {"Sc": {"coordination": 5.7, "bond_A": 2.099, "bader_charge_e": 2.14}, "Hf": {"coordination": 5.7, "bond_A": 2.075, "bader_charge_e": 2.73}, "W": {"coordination": 5.3, "bond_A": 1.894, "bader_charge_e": 3.15}, "O": {"coordination": 2.8, "bond_A": 2.057, "bader_charge_e": -1.34}}}, "r²SCAN": {"a_b_c_A": [5.74, 4.884, 5.211]}, "PBEsol": {"a_b_c_A": [5.716, 4.881, 5.191]}, "LDA": {"a_b_c_A": [5.645, 4.855, 5.14]}, "gap_eV": {"r²SCAN+rVV10": 3.23, "r²SCAN": 3.24, "PBEsol": 2.89, "LDA": 2.86, "HSE06": 4.25}, "last_filled_and_first_empty_levels'_shifts_from_the_polar_phase_eV": {"HSE06": [-0.31, 0.27]}}}, "r²SCAN+rVV10_structure_of_the_polar_phase": {"cell_A": [[10.463, 0.0, 0.0], [0.0, 10.005, 0.0], [0.0, 0.0, 10.07]], "fractional_positions": {"Sc": "0.0150 0.0073 0.9985; 0.5227 0.5096 0.5062; 0.4844 0.7392 0.7463; 0.7361 0.5097 0.2579", "Hf": "0.0138 0.0093 0.5006; 0.9799 0.2407 0.2484; 0.9861 0.2402 0.7512; 0.0158 0.5104 0.9977; 0.0135 0.5115 0.5002; 0.9803 0.7431 0.2517; 0.9815 0.7448 0.7520; 0.2270 0.0049 0.2504; 0.2334 0.0070 0.7502; 0.2616 0.2412 0.9937; 0.2637 0.2397 0.4998; 0.2368 0.5119 0.7456; 0.2704 0.7463 0.9942; 0.2672 0.7406 0.5029; 0.5191 0.0065 0.9998; 0.5145 0.9999 0.5068; 0.4846 0.2417 0.7508; 0.5165 0.5120 0.9902; 0.4867 0.7378 0.2467; 0.7360 0.0068 0.2484; 0.7346 0.0095 0.7506; 0.7689 0.2419 0.0015; 0.7687 0.2484 0.5047; 0.7322 0.5113 0.7485; 0.7665 0.7379 0.9998; 0.7618 0.7397 0.4985", "W": "0.2335 0.5111 0.2475; 0.4875 0.2383 0.2588", "O": "0.1371 0.1496 0.1275; 0.1139 0.1454 0.3757; 0.1340 0.1444 0.6233; 0.1215 0.1493 0.8730; 0.0727 0.4188 0.1901; 0.1922 0.4153 0.4174; 0.0709 0.4089 0.6750; 0.1842 0.4117 0.9301; 0.1468 0.6374 0.1302; 0.1174 0.6401 0.3699; 0.1306 0.6471 0.6236; 0.1178 0.6461 0.8763; 0.0666 0.9070 0.1810; 0.1824 0.9103 0.4290; 0.0655 0.9116 0.6790; 0.1833 0.9090 0.9261; 0.3943 0.1294 0.1328; 0.3642 0.1068 0.3713; 0.3824 0.1079 0.6232; 0.3673 0.1013 0.8794; 0.3084 0.3546 0.1904; 0.4377 0.3325 0.4137; 0.3180 0.3410 0.6739; 0.4297 0.3403 0.9294; 0.3786 0.5938 0.1267; 0.3533 0.6023 0.3620; 0.3781 0.6027 0.6177; 0.3691 0.6044 0.8731; 0.3196 0.8440 0.1750; 0.4331 0.8351 0.4273; 0.3170 0.8426 0.6754; 0.4360 0.8380 0.9349; 0.6329 0.1475 0.1301; 0.6057 0.1473 0.3684; 0.6341 0.1462 0.6215; 0.6163 0.1453 0.8760; 0.5519 0.3858 0.1823; 0.6834 0.4078 0.4318; 0.5679 0.4086 0.6861; 0.6818 0.4095 0.9332; 0.6274 0.6351 0.1231; 0.6146 0.6486 0.3740; 0.6352 0.6427 0.6231; 0.6208 0.6462 0.8730; 0.5654 0.9109 0.1818; 0.6839 0.9163 0.4320; 0.5666 0.9129 0.6813; 0.6848 0.9132 0.9352; 0.8820 0.1029 0.1260; 0.8622 0.1099 0.3752; 0.8849 0.1055 0.6258; 0.8657 0.1102 0.8730; 0.8196 0.3429 0.1787; 0.9390 0.3399 0.4316; 0.8203 0.3419 0.6814; 0.9372 0.3402 0.9329; 0.8910 0.6110 0.1223; 0.8672 0.6059 0.3762; 0.8831 0.6064 0.6246; 0.8686 0.6008 0.8745; 0.8112 0.8358 0.1836; 0.9321 0.8409 0.4294; 0.8151 0.8402 0.6798; 0.9297 0.8382 0.9290"}}, "notes_on_the_results": {"doubts": ["The cell that is listed as tetragonal is so only on average. It has distorted with the cell's own period, and only 38% of the Hf and Zr that could have eight bonds keep them. An undistorted tetragonal phase would lie higher."]}, "run_times": ["one phase's search with PET-MAD, and its r²SCAN+rVV10 relaxations in our DFT code, 20 runs (96 atoms): 111 to 852 s each on 8 vCPUs (AMD EPYC, AMD EPYC 9755, Intel Xeon).", "tighter r²SCAN+rVV10 relaxations of the phases in our DFT code, 16 runs (96 atoms): 63 to 225 s each on 8 vCPUs (AMD EPYC 9755).", "r²SCAN+rVV10 single points in our DFT code, with a search for lower electronic states and Bader charges (96 atoms): 1,833 s on 8 vCPUs (AMD EPYC 9755).", "the phases, bands and saddle relaxed again in r²SCAN, in our DFT code, with steps from PET-MAD (96 atoms): 2,510 s on 8 vCPUs (AMD EPYC 9755).", "tighter r²SCAN relaxations of the phases in our DFT code (96 atoms): 323 s on 8 vCPUs (AMD EPYC 9755).", "r²SCAN single points in our DFT code, with a search for lower electronic states (96 atoms): 1,049 s on 8 vCPUs (AMD EPYC 9755).", "the phases, bands and saddle relaxed again in PBEsol, in our DFT code, with steps from PET-MAD (96 atoms): 2,103 s on 8 vCPUs (AMD EPYC 9755).", "tighter PBEsol relaxations of the phases in our DFT code (96 atoms): 243 s on 8 vCPUs (AMD EPYC 9755).", "PBEsol single points in our DFT code, with a search for lower electronic states (96 atoms): 264 s on 8 vCPUs (AMD EPYC 9755).", "the phases, bands and saddle relaxed again in LDA, in our DFT code, with steps from PET-MAD (96 atoms): 2,449 s on 8 vCPUs (AMD EPYC 9755).", "tighter LDA relaxations of the phases in our DFT code (96 atoms): 221 s on 8 vCPUs (AMD EPYC 9755).", "LDA single points in our DFT code, with a search for lower electronic states (96 atoms): 220 s on 8 vCPUs (AMD EPYC 9755).", "HSE06 single points in our DFT code, with a search for lower electronic states, 3 runs (96 atoms): 62 to 127 s each on one H100.", "r²SCAN+rVV10 single points in our DFT code, with a search for lower electronic states, 3 runs (96 atoms): 254 to 489 s each on 8 vCPUs (AMD EPYC 9755, Intel Xeon 6975P-C)."]}